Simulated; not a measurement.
{"formula": "Y2AuAs", "space_group": "Cmcm", "property": "Mössbauer parameters", "of": {"nucleus": "197Au"}, "method": {"name": "r²SCAN", "program": "dft", "known_error": "Those of linear gold(I) were 11 to 38% too small, and those of square-planar gold(III) up to 1.9 mm/s off, most of all where the measured one is near zero."}, "notes": ["Spin–orbit coupling is left out, which can move the gradients at and beside Au. In our tests it moved some heavy elements' by next to nothing, and Bi's in Bi₂Se₃ by over half.", "The line was fitted to shifts from −1.47 to +2.45 mm/s, so one outside that range may be further off."], "structure": {"cell": {"a": 4.01, "b": 23.508, "c": 4.17}, "sites": [["Y", "4c", 0, 0.0695, 0.25], ["Y", "4c", 0, 0.3125, 0.25], ["Au", "4c", 0, 0.4555, 0.25], ["As", "4c", 0, 0.1896, 0.25]], "relaxed_in": "r²SCAN", "starting_structure": "a calculated one from the Alexandria database"}, "values": {"sites": {"Au": {"isomer_shift_mm_per_s": null, "quadrupole_splitting_mm_per_s": -4.14, "Vzz_1e21_V_per_m2": -38.7, "asymmetry": 0.21, "Vzz_axis": "along b"}}}, "ground_state": {"method": "r²SCAN", "program": "dft", "energy_above_hull_meV_per_atom": 52, "magnetic_order": "none"}, "notes_on_the_results": {"notes": ["The parameters are for atoms at rest. Velocities are for the γ ray of 77.3 keV. The splitting has the sign of eQVzz, for the ground level's tabulated quadrupole moment Q of +547 mb (Stone, IAEA, INDC(NDS)-0833, 2021).", "At Au the isomer shift comes out as +6.48 mm/s.", "By Löwdin's projections in the DFT code, Au's d orbitals hold 9.59 electrons, and dxy + dx²−y² − (dxz + dyz)/2 − dz² is −0.02, with z along the axis of Vzz. These counts move charge from anions to cations, so they compare only between sites with like neighbours, and to about 0.03 electron. A positive imbalance makes Vzz more positive, but uneven p orbitals, which aren't counted, often outweigh it.", "The isomer shift is against a source in Pt, from the density at the nucleus by a straight line that is fitted to the measured shifts of 12 sites. It misses those by nearly a fifth of their range, so the shift isn't given as a value."]}, "run_times": {"this_property": ["r²SCAN single point with electric field gradients (8 atoms, 2,080 k-points): 3.6 min on 4 vCPUs (Intel Xeon).", "r²SCAN single point with electric field gradients on a coarser k-mesh as a check (8 atoms, 1,404 k-points): 1.7 min on 4 vCPUs (Intel Xeon).", "r²SCAN single point (8 atoms, 480 k-points): 32 s on 4 vCPUs (AMD EPYC).", "Together these used 24 vCPU-minutes."]}}